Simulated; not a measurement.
{"formula": "ZrSnSe3S", "space_group": "Pmn2_1", "property": "band gap under pressure", "method": {"name": "r²SCAN+rVV10, from cells of slightly less and more volume with the shape and atoms relaxed, at 0 K", "program": "dft", "known_error": "In our tests of r²SCAN on nine mostly stiff crystals without moments, the gap's dE/d ln V was on average 1.0 eV from the measured one and its dE/dP 7 meV per GPa, though a soft crystal's error per GPa can be many times that."}, "notes": ["Its molecules, chains or layers are only weakly bound to one another, so the modulus, and any slope per GPa, is rough."], "caution": "Some of these results are doubtful; see the notes after them.", "structure": {"cell": {"a": 3.757, "b": 6.654, "c": 12.349}, "sites": [["Zr", "2a", 0, 0.0731, 0], ["Sn", "2a", 0, 0.4392, 0.4728], ["Se", "2a", 0, 0.4261, 0.1111], ["Se", "2a", 0, 0.7475, 0.8572], ["Se", "2a", 0, 0.7767, 0.3587], ["S", "2a", 0, 0.0866, 0.6029]], "relaxed_in": "r²SCAN+rVV10", "starting_structure": "a calculated one from the Open Quantum Materials Database"}, "values": {"gap_slope_with_pressure_meV_per_GPa": null, "gap_slope_with_log_volume_eV": null, "least_direct_gap_slope_with_log_volume_eV": null, "hydrostatic_bulk_modulus_GPa": 24.6}, "ground_state": {"method": "r²SCAN+rVV10", "program": "dft", "energy_above_hull_meV_per_atom": 74, "band_gap_eV": 0.06, "band_gap_with_spin_orbit_eV": 0.0, "magnetic_order": "none"}, "notes_on_the_results": {"notes": ["With 1% less and more volume (steps of 0.01 in ln V), and the shape and atoms relaxed, the pressure changes by +0.26 and −0.23 GPa, which is a bulk modulus of 24.6 GPa. Each 1% of volume changes a by 0.09%, b by 0.20% and c by 0.71%.", "The r²SCAN+rVV10 gap falls under 0.05 eV, which counts as none, when squeezed, so no slope is given. From the squeezed cell to the stretched one, the conduction bands begin 0.047, 0.056 and 0.066 eV above the top of the valence bands.", "Spin–orbit coupling closes the gap in r²SCAN+rVV10, so these values, which leave it out, may be far off.", "The remaining notes are on the crystal's structure and ground state.", "In r²SCAN+rVV10, a gap as narrow as this crystal's is often half the real one, or less.", "Spin–orbit coupling takes the ground state's density of states at the Fermi level from 0.00 to 0.04 per eV per atom."]}, "run_times": {"this_property": ["r²SCAN+rVV10 relaxation in a fixed cell, 6 runs (12 atoms, 300 k-points): from 19 s (1 step) to 61 s (8 steps) on 16 vCPUs (AMD EPYC), summing to 4.0 min.", "r²SCAN+rVV10 single point with band energies, 3 runs (12 atoms, 162 k-points, bands at 152 k-points): 24 to 29 s each on 16 vCPUs (AMD EPYC), summing to 80 s.", "Together these used 85 vCPU-minutes."]}}